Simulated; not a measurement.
{"formula": "ZnSe", "space_group": "P6_3mc", "property": "point defect", "of": {"defect": "Tb on Zn's site"}, "method": {"name": "r²SCAN supercell at one k-point, searched from several starting structures in PBEsol, corrected for its size, and set against HSE06's band edges, with the 4f electrons of Tb held in the core, as many as Tb³⁺ has", "program": "VASP 6.6.1, with our DFT code for the band edges and the permittivity, and pydefect 0.10.1 for the correction", "known_error": "This sort of defect wasn't checked systematically, but donors' levels deeper than 0.1 eV were 0.4 eV from measured ones on average, and anion vacancies' 0.6 eV; any level at which the 4f shell of Tb gains or loses an electron is missing, and so is any charge that needs one; formation energies were 0.5 eV off for Schottky and Frenkel pairs, nearly all in halides, and a like calculation of neutral oxygen vacancies was 0.8 eV off."}, "notes": ["Charges from +1 to −1 were calculated, in a supercell of 48 atoms whose images lie 10.4 Å apart. There, at one mean-value k-point, away from Γ, VASP relaxed ten defect structures with PBEsol, and then, with r²SCAN, the best at each charge that the defect held. A relaxation stops, often at its first step in the second functional, once it is predicted to gain under 4 meV more in the first or 8 meV in the second, and that gain is counted. One that runs out of steps may have up to 50 meV left. The size correction (after Kumagai and Oba) uses a static permittivity of 9.1 to 9.6 by axis.", "The 4f electrons of Tb are held in the core, so any band edge, level or trapping that they would bring is left out.", "The remaining notes are on the crystal's structure and ground state.", "The gap in r²SCAN is typically 20 to 30% too narrow, by our tests."], "caution": "Some of these results are doubtful; see the notes after them.", "values": {"host_band_gap_eV": 2.46, "stable_charges": [1, 0], "transition_levels": [{"charges": "+1/0", "above_valence_band_eV": 2.43, "below_conduction_band_eV": 0.02, "kind": "shallow donor"}], "formation_energy_with_fermi_level_at_valence_band_top_eV": {"+1": -0.15, "0": 2.28, "-1": 5.19}, "formation_energy_with_fermi_level_in_mid_gap_eV": 1.07, "growth_for_these_energies": {"favours_the_defect": "most", "chemical_potentials_from_elements_at_0_K_eV": {"Tb": -2.96, "Zn": 0.0}, "in_equilibrium_with": ["elemental Zn", "solid Tb₂Se₃ (structure by analogy)"]}}, "structure": {"cell": {"a": 4, "c": 6.57}, "sites": [["Zn", "2b", "1/3", "2/3", 0], ["Se", "2b", "1/3", "2/3", 0.374]], "relaxed_in": "r²SCAN", "starting_structure": "a measured one from the Crystallography Open Database"}, "ground_state": {"method": "r²SCAN", "program": "our DFT code", "energy_above_hull_meV_per_atom": 0, "magnetic_order": "none"}, "notes_on_the_results": {"notes": ["Aligned by the mean electrostatic potential, HSE06's valence-band top lies 0.33 eV below r²SCAN's, and its conduction-band bottom 0.21 eV above r²SCAN's, whose gap is 1.92 eV with the supercell's settings. Unless it is said below, a deep level stays put while those edges move, so its depth changes by that edge's shift.", "The level (+1/0) is shallow: no deeper state of its electron was found by a search that began in PBEsol, and a hydrogen-like model with a calculated band mass of 0.14 free-electron masses binds it by roughly 0.022 eV. No negative state was found to be stable in the gap (though the crossing (+1/−1) lies only 0.21 eV inside the conduction band).", "At a charge of +1, it has 4 Se at 2.69 to 2.73 Å, where Zn had 4 Se at 2.45 Å.", "At a charge of −1 it or the atoms near it can rearrange, but the best such structure that was found misses being stable by 0.45 eV where it comes nearest: it has 4 Se at 2.71 to 2.82 Å and 2 Zn at 2.93 to 3.14 Å, where Zn had 4 Se at 2.45 Å, and lies 0.3 Å off the site, and one Zn atom has moved 1.2 Å towards the defect's site.", "With the Fermi level less than 0.15 eV above the valence-band top its energy is below zero, so it would form until it had pushed the Fermi level back.", "Only the nearest neighbours are listed, so longer bonds may be left out. HSE06 often makes so wide a gap too narrow, by a few tenths of an eV or, in the widest, by over 2 eV, so levels may lie further from one edge or both than is given, and one just inside the true gap may be missed. The edges' error also passes into the formation energies of charged states, and of those with a shallow or localised carrier.", "Another form of this crystal is 4 meV per atom lower, so this one may be unstable to a distortion that this supercell can't hold."]}, "run_times": {"this_property": ["Our DFT code, r²SCAN single point (4 atoms, 144 k-points): 6 s on 4 vCPUs (AMD EPYC).", "Our DFT code, HSE06 single point (4 atoms, 144 k-points): 9 s on 16 vCPUs (AMD EPYC).", "Our DFT code, r²SCAN single point with band energies (4 atoms, 245 k-points, bands at 4 k-points): 7 s on 4 vCPUs (AMD EPYC).", "Our DFT code, r²SCAN DFPT Γ-point phonons, permittivity and Born charges with their ground state (4 atoms, 196 k-points, further k-points of its own for the field's response): 37 s on 4 vCPUs (AMD EPYC).", "pydefect, finite-size charge corrections, 10 runs: 2 to 3 s each on 4 vCPUs, summing to 25 s.", "Its runs, timed or not, include those on the perfect crystal, and any on an element, but not those behind its hull of competing phases."]}}